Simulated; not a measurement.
{"material": "Rh(001) on Sr₂TiO₄(001) (K₂NiF₄ structure)", "family": "metal films on oxides and halides", "design": {"metal": "Rh(001)", "substrate": "Sr2TiO4(001)"}, "interface": "Rh(001) on Sr₂TiO₄(001) (K₂NiF₄ structure)", "metal_structure": "fcc", "model": "A clean film on a clean face, at 0 K. It is strained to a common cell with at least six of its atoms to a layer, and never to a smaller one or a multiple of that, even where the two lattices match, so it usually meets the face at many different sites. The work of adhesion is the work to part them, or twice the metal's surface energy if that is less. The contact angle follows from it by the Young–Dupré equation.", "method": "r²SCAN+rVV10 with PAW at 450 eV, in the DFT code. The learned potential PET-MAD searched for the face's reconstruction and the film's placing, and DFT relaxed the lowest that it found, with the ceramic's lower half held and the film's outer layers rigid. There is no dipole correction. Each material's crystal and surface energy, and an insulator's band edges, were calculated once beforehand, and aren't among this design's timed runs.", "check_against_measurements": {"summary": "The work of adhesion was compared with published wetting, mostly read at second hand (Harding 1970, Ogino 1973, Li 1992, Gladkikh 2015, and others). Nearly all is of liquid drops, whose works were divided by 0.78, the median ratio of the liquids' measured tensions to the calculated surface energies. On 46 pairs, changes were 0.73 J/m² off, against 0.84 for predicting none, but changes of substrate alone were no better than predicting none, and Fe, Co and Ni on silica came out about 1 J/m² too low. So the least change is supported only for a change of metal. A single contact angle, fitted to all pairs, does better, at 0.60. Pairs that reacted in the laboratory were left out, though some are allowed here, such as Ti on MgO. The angle was not scored, and the height and the barrier are unchecked. Three pairs that were found later, on Y₂O₃ and BaTiO₃, were missed by 0.4 to 0.6 J/m², and leave those figures nearly as they are. Only 16 of the listed crystals were compared, so the rest are unchecked, as are films of Sb, Bi and compounds.", "properties": {"work of adhesion": {"bar": "missed, with an error in a change of 0.73 J/m² where at most 0.45 was allowed, and 73% of signs right where 80% were needed", "least_change_taken_as_resolved": "0.8 J/m²"}}, "failed": {"a work of adhesion's change between two substrates": "an error in a change of 0.68 J/m², against a bar of 0.45 and 0.60 for predicting no change"}}, "warnings": ["A barrier below about 1 eV may be no barrier at all, since r²SCAN's Fermi level stops near its own conduction edge, which lies up to 0.8 eV below HSE06's.", "There is no Hubbard U, and no spin unless the metal is a magnet, so electrons that pass to the oxide's cations are poorly described."], "work_of_adhesion_J_per_m2": 1.32, "work_to_part_J_per_m2": 1.32, "work_to_part_before_sides_relax_J_per_m2": 1.73, "work_to_part_by_PET_MAD_J_per_m2": 0.83, "given_back_as_sides_relax_J_per_m2": {"film": 0.3, "ceramic": 0.11}, "contact_angle_degrees": 125, "metal_surface_energy_J_per_m2": 3.08, "ceramic_surface_energy_mean_of_both_faces_J_per_m2": 0.91, "first_layer_above_highest_ceramic_atom_angstrom": 2.33, "first_layer_to_nearest_ceramic_atom": {"Rh–O": {"least_angstrom": 2.16, "mean_angstrom": 2.82, "film_atoms": 10, "film_atoms_near_the_least": 4, "near_means_within_angstrom": 0.35}, "Rh–Sr": {"least_angstrom": 2.89, "mean_angstrom": 3.09, "film_atoms": 10, "film_atoms_near_the_least": 8, "near_means_within_angstrom": 0.35}, "Rh–Ti": {"least_angstrom": 4.21, "mean_angstrom": 4.62, "film_atoms": 10, "film_atoms_near_the_least": 4, "near_means_within_angstrom": 0.35}}, "in_the_top_angstrom_of_a_cell_of_the_bare_face": "1 O and 1 Sr", "area_angstrom2": 75.1, "film_principal_strains": [0.0229, 0.0229], "angle_as_laid_between_film_shortest_in_plane_bond_and_face_shortest_repeat_degrees": 8.1, "k_mesh": [3, 3, 1], "electron_barrier_with_HSE06_edges_eV": 0.85, "ceramic_HSE06_gap_on_its_mesh_eV": 3.54, "barrier_range_over_the_middle_atoms_eV": 0.58, "barrier_definition": "The bulk's HSE06 conduction edge, lined up on the electrostatic potential at the slab's middle atoms, less the slab's r²SCAN+rVV10 Fermi level. The range is the span of those atoms' line-ups. That span is between single sites of a thin, relaxed slab, and isn't the mean's error. In 173 test designs the innermost atoms alone moved the mean by at most about 0.25 eV.", "bulk_HSE06_and_r2SCAN_edges_seconds_on_16_CPUs": 85, "crystals": ["Sr₂TiO₄ is indexed in I4/mmm, with a = 3.875 Å, c = 12.558 Å, as DFT relaxed it. It started from the Crystallography Open Database's entry 1517788, which PET-MAD relaxed first."], "structure_relaxed_by_PET_MAD": {"cell_angstrom": [[3.875, 7.75, 0.0], [-7.75, 3.875, 0.0], [0.0, 0.0, 29.244]], "elements": ["O", "O", "O", "O", "O", "Sr", "Sr", "Sr", "Sr", "Sr", "Ti", "Ti", "Ti", "Ti", "Ti", "O", "O", "O", "O", "O", "O", "O", "O", "O", "O", "Sr", "Sr", "Sr", "Sr", "Sr", "O", "O", "O", "O", "O", "O", "O", "O", "O", "O", "Sr", "Sr", "Sr", "Sr", "Sr", "Ti", "Ti", "Ti", "Ti", "Ti", "O", "O", "O", "O", "O", "O", "O", "O", "O", "O", "Sr", "Sr", "Sr", "Sr", "Sr", "O", "O", "O", "O", "O", "Rh", "Rh", "Rh", "Rh", "Rh", "Rh", "Rh", "Rh", "Rh", "Rh", "Rh", "Rh", "Rh", "Rh", "Rh", "Rh", "Rh", "Rh", "Rh", "Rh", "Rh", "Rh", "Rh", "Rh", "Rh", "Rh", "Rh", "Rh", "Rh", "Rh", "Rh", "Rh", "Rh", "Rh", "Rh", "Rh", "Rh", "Rh", "Rh", "Rh"], "positions_angstrom": [[-3.874, 3.878, 5.5], [-3.874, 7.753, 5.5], [0.001, 0.003, 5.5], [0.001, 3.878, 5.5], [0.001, 7.753, 5.5], [-1.941, 5.809, 5.659], [-1.941, 9.684, 5.659], [-5.816, 5.809, 5.659], [1.934, 5.809, 5.659], [-1.941, 1.934, 5.659], [-3.876, 3.873, 7.447], [-3.876, 7.748, 7.447], [-3.876, 11.623, 7.447], [-0.001, 3.873, 7.447], [-0.001, 7.748, 7.447], [-1.939, 3.872, 7.456], [-1.939, 7.747, 7.456], [-5.814, 3.872, 7.456], [1.936, 3.872, 7.456], [1.936, 7.747, 7.456], [-3.879, 5.811, 7.457], [-3.879, 9.686, 7.457], [-0.004, 1.936, 7.457], [-0.004, 5.811, 7.457], [-0.004, 9.686, 7.457], [-1.938, 5.812, 9.307], [-1.938, 9.687, 9.307], [-5.812, 5.812, 9.307], [1.938, 5.812, 9.307], [-1.938, 1.938, 9.307], [-3.875, 3.875, 9.466], [-3.875, 7.75, 9.466], [0.0, 0.0, 9.466], [0.0, 3.875, 9.466], [0.0, 7.75, 9.466], [-1.962, 5.82, 11.825], [-1.93, 9.685, 11.772], [-5.778, 5.802, 11.824], [1.949, 5.839, 11.823], [-1.942, 1.904, 11.825], [-3.91, 3.85, 11.947], [-3.838, 7.77, 11.947], [0.028, -0.036, 11.946], [0.003, 3.872, 11.94], [-0.024, 7.783, 11.947], [-1.927, 5.815, 13.769], [-1.937, 9.685, 13.87], [-5.822, 5.802, 13.77], [1.944, 5.8, 13.762], [-1.943, 1.946, 13.765], [-3.869, 5.809, 13.89], [-3.89, 9.687, 13.792], [-0.0, 1.93, 13.749], [0.011, 5.814, 13.749], [0.024, 9.682, 13.802], [-1.936, 3.877, 13.748], [-1.934, 7.729, 13.801], [-5.805, 3.892, 13.796], [1.946, 3.868, 13.748], [1.941, 7.747, 13.887], [-3.84, 3.899, 15.619], [-3.911, 7.717, 15.616], [-0.032, 0.029, 15.617], [0.005, 3.872, 15.548], [0.031, 7.706, 15.617], [-1.782, 5.762, 15.847], [-1.94, 9.694, 15.69], [-5.95, 5.86, 15.843], [1.898, 5.666, 15.848], [-1.88, 2.082, 15.848], [-3.047, 11.201, 18.358], [-3.43, 8.557, 18.355], [-3.856, 5.812, 18.296], [-0.405, 10.817, 18.364], [-5.797, 11.622, 18.295], [-6.076, 9.064, 17.921], [-6.412, 6.095, 17.92], [-0.79, 8.176, 18.36], [-9.053, 9.404, 17.923], [-5.516, 14.173, 17.919], [-1.536, 12.456, 20.043], [-1.924, 9.689, 20.119], [-2.309, 6.926, 20.044], [-2.614, 4.234, 19.944], [-4.216, 12.869, 19.94], [-4.686, 10.076, 20.042], [-5.103, 7.398, 19.94], [-6.906, 13.176, 20.044], [-7.38, 10.383, 19.943], [-7.735, 7.752, 19.689], [-3.085, 11.239, 21.85], [-3.472, 8.526, 21.85], [-3.86, 5.814, 21.85], [-0.372, 10.851, 21.85], [-5.797, 11.626, 21.85], [-6.185, 8.914, 21.85], [-6.572, 6.201, 21.85], [-0.76, 8.139, 21.85], [-8.897, 9.301, 21.85], [-5.41, 14.339, 21.85], [-1.535, 12.401, 23.744], [-1.922, 9.689, 23.744], [-2.31, 6.976, 23.744], [-2.697, 4.264, 23.744], [-4.247, 12.789, 23.744], [-4.635, 10.076, 23.744], [-5.022, 7.364, 23.744], [-6.96, 13.176, 23.744], [-7.347, 10.464, 23.744], [-7.735, 7.751, 23.744]]}, "structure_relaxed_by_DFT": {"cell_angstrom": [[3.875, 7.75, 0.0], [-7.75, 3.875, 0.0], [0.0, 0.0, 29.244]], "elements": ["O", "O", "O", "O", "O", "Sr", "Sr", "Sr", "Sr", "Sr", "Ti", "Ti", "Ti", "Ti", "Ti", "O", "O", "O", "O", "O", "O", "O", "O", "O", "O", "Sr", "Sr", "Sr", "Sr", "Sr", "O", "O", "O", "O", "O", "O", "O", "O", "O", "O", "Sr", "Sr", "Sr", "Sr", "Sr", "Ti", "Ti", "Ti", "Ti", "Ti", "O", "O", "O", "O", "O", "O", "O", "O", "O", "O", "Sr", "Sr", "Sr", "Sr", "Sr", "O", "O", "O", "O", "O", "Rh", "Rh", "Rh", "Rh", "Rh", "Rh", "Rh", "Rh", "Rh", "Rh", "Rh", "Rh", "Rh", "Rh", "Rh", "Rh", "Rh", "Rh", "Rh", "Rh", "Rh", "Rh", "Rh", "Rh", "Rh", "Rh", "Rh", "Rh", "Rh", "Rh", "Rh", "Rh", "Rh", "Rh", "Rh", "Rh", "Rh", "Rh", "Rh", "Rh"], "positions_angstrom": [[-3.874, 3.878, 5.5], [-3.874, 7.753, 5.5], [0.001, 0.003, 5.5], [0.001, 3.878, 5.5], [0.001, 7.753, 5.5], [-1.941, 5.809, 5.659], [-1.941, 9.684, 5.659], [-5.816, 5.809, 5.659], [1.934, 5.809, 5.659], [-1.941, 1.934, 5.659], [-3.876, 3.873, 7.447], [-3.876, 7.748, 7.447], [-3.876, 11.623, 7.447], [-0.001, 3.873, 7.447], [-0.001, 7.748, 7.447], [-1.939, 3.872, 7.456], [-1.939, 7.747, 7.456], [-5.814, 3.872, 7.456], [1.936, 3.872, 7.456], [1.936, 7.747, 7.456], [-3.879, 5.811, 7.457], [-3.879, 9.686, 7.457], [-0.004, 1.936, 7.457], [-0.004, 5.811, 7.457], [-0.004, 9.686, 7.457], [-1.938, 5.812, 9.307], [-1.938, 9.687, 9.307], [-5.812, 5.812, 9.307], [1.938, 5.812, 9.307], [-1.938, 1.938, 9.307], [-3.875, 3.875, 9.466], [-3.875, 7.75, 9.466], [0.0, 0.0, 9.466], [0.0, 3.875, 9.466], [0.0, 7.75, 9.466], [-1.964, 5.811, 11.788], [-1.934, 9.688, 11.738], [-5.779, 5.814, 11.788], [1.939, 5.843, 11.787], [-1.933, 1.908, 11.788], [-3.9, 3.859, 11.922], [-3.843, 7.765, 11.922], [0.018, -0.028, 11.922], [0.002, 3.876, 11.914], [-0.013, 7.779, 11.922], [-1.923, 5.815, 13.734], [-1.934, 9.688, 13.809], [-5.819, 5.81, 13.732], [1.944, 5.802, 13.732], [-1.936, 1.949, 13.734], [-3.871, 5.813, 13.848], [-3.891, 9.692, 13.75], [0.001, 1.933, 13.716], [0.007, 5.818, 13.717], [0.023, 9.683, 13.752], [-1.939, 3.878, 13.717], [-1.939, 7.731, 13.751], [-5.804, 3.895, 13.751], [1.946, 3.873, 13.716], [1.941, 7.75, 13.848], [-3.852, 3.888, 15.573], [-3.891, 7.737, 15.572], [-0.009, 0.02, 15.573], [0.005, 3.876, 15.521], [0.017, 7.731, 15.572], [-1.79, 5.765, 15.799], [-1.936, 9.688, 15.63], [-5.949, 5.861, 15.798], [1.895, 5.671, 15.799], [-1.884, 2.08, 15.798], [-3.053, 11.212, 18.308], [-3.448, 8.56, 18.308], [-3.863, 5.814, 18.262], [-0.401, 10.818, 18.31], [-5.8, 11.626, 18.262], [-6.077, 9.057, 17.891], [-6.431, 6.088, 17.89], [-0.795, 8.165, 18.31], [-9.044, 9.414, 17.892], [-5.527, 14.195, 17.891], [-1.539, 12.45, 19.998], [-1.925, 9.689, 20.07], [-2.311, 6.928, 19.998], [-2.617, 4.236, 19.904], [-4.222, 12.871, 19.903], [-4.686, 10.074, 19.998], [-5.107, 7.391, 19.902], [-6.913, 13.178, 19.999], [-7.377, 10.38, 19.903], [-7.737, 7.75, 19.76], [-3.087, 11.238, 21.809], [-3.474, 8.526, 21.809], [-3.862, 5.814, 21.809], [-0.374, 10.851, 21.809], [-5.799, 11.626, 21.809], [-6.187, 8.914, 21.809], [-6.574, 6.201, 21.809], [-0.762, 8.139, 21.809], [-8.899, 9.301, 21.809], [-5.412, 14.338, 21.809], [-1.537, 12.401, 23.703], [-1.924, 9.688, 23.703], [-2.312, 6.976, 23.703], [-2.699, 4.264, 23.703], [-4.249, 12.788, 23.703], [-4.637, 10.076, 23.703], [-5.024, 7.364, 23.703], [-6.962, 13.176, 23.703], [-7.349, 10.464, 23.703], [-7.737, 7.751, 23.703]]}, "run_times": ["search of a film's placings with PET-MAD (110 atoms): 75 s on 16 vCPUs (AMD EPYC).", "r²SCAN+rVV10 relaxation of a slab, 5 runs (40 to 110 atoms): 50 to 446 s each on 16 vCPUs (AMD EPYC, Intel Xeon).", "r²SCAN+rVV10 levels of a slab (110 atoms): 76 s on 16 vCPUs (AMD EPYC)."]}